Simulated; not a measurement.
{"material": "amorphous In₀.₇Ti₀.₃O₁.₆₅ on GaN", "family": "amorphous insulators on GaN and silicon carbide", "design": {"channel": "GaN", "host": "In", "guest": "Ti", "share": 0.3, "nitrogen": 0}, "what": "one cell of amorphous In₀.₇Ti₀.₃O₁.₆₅", "formula": "In30Ti13O71", "method": "Quenched from the melt with the learned potential PET-MAD, which also gave the vibrations, and relaxed with its cell in r²SCAN (our DFT code). The gap with vibrations is from one snapshot, so its difference from the gap at rest is noisy. A gap is at Γ. It passes over one filled level for every 20 anions, and up to as many empty ones that are spread over fewer than ten atoms. The optical permittivity is from r²SCAN in VASP.", "check_against_measurements": {"summary": "Barriers for holes were compared with 18 photoemission values from three groups, mostly of simple oxides on GaN. A change of insulator within one group's values was 0.63 eV off, against 1.03 eV for predicting no change, but among the metal oxides alone it was hardly better than predicting no change. Barriers for electrons failed the same check (1.6 eV off, no better than no change), and oxynitrides, the interface's own dipole and the other properties are unchecked.", "properties": {"barrier for holes": {"bar": "missed, with an error in a change of 0.63 eV, where 0.5 was allowed and predicting no change gives 1.03", "least_change_taken_as_resolved": "0.65 eV"}}, "failed": {"barrier for electrons": "an error in a change of 1.63 eV, against a bar of 0.50 and 1.60 for predicting no change"}}, "known_limit": "Against 12 measured cases on GaN and SiC, ten of this method's conduction edges were within about 0.8 eV, as often high as low. MgO's was about 3 eV too low, and that of an oxide of Al and Ti 1.5 eV too high. So a change in the barrier for electrons between insulators was no better than predicting none.", "caveats": ["By our own rule, a cell is partly crystallised if its cations' strongest Bragg peak is over half a perfect crystal's. Glassy ones have 0.15 to 0.4 of it, and some lie between.", "The hybrid's gaps of these glasses can miss those of real films by about 2 eV either way. Silica's is 9.9 eV against a measured 8.9 (Afanas'ev and Stesmans, 2000), and MgO's barriers on GaN are 2.3 eV for holes and 0.1 for electrons, against a measured 1.2 and 2.8 (Supardan and colleagues, 2019)."], "quench_ps": 14.1, "partly_crystallised": false, "density_g_cm3": 5.735, "optical_permittivity_zz": 4.346, "gap_ev": {"r2scan": 2.429, "hse06": 3.428, "dielectric_dependent_pbe0": 3.977, "dielectric_dependent_pbe0_with_vibrations": 3.731}, "cations": {"In": {"anions_around": 5.6, "median_bond_angstrom": 2.166}, "Ti": {"anions_around": 5.077, "median_bond_angstrom": 1.89}}, "largest_force_left_ev_angstrom": 0.053, "structure_from_learned_potential": {"lattice_angstrom": [[11.553, 0.0, 0.0], [0.0, 11.553, 0.0], [0.0, 0.0, 11.553]], "sites_fractional": [["O", 0.964, 0.9448, 0.7306], ["O", 0.9937, 0.061, 0.5085], ["Ti", 0.7524, 0.2084, 0.1085], ["In", 0.3295, 0.8968, 0.1323], ["In", 0.6319, 0.2106, 0.3978], ["O", 0.7106, 0.3305, 0.0128], ["O", 0.5365, 0.5788, 0.0295], ["In", 0.3631, 0.6375, 0.9862], ["In", 0.3984, 0.2442, 0.6035], ["O", 0.674, 0.4203, 0.827], ["In", 0.8917, 0.6014, 0.5347], ["O", 0.6484, 0.144, 0.8811], ["O", 0.1495, 0.7651, 0.7704], ["In", 0.873, 0.0633, 0.3488], ["In", 0.3318, 0.1832, 0.3013], ["In", 0.9208, 0.348, 0.7244], ["Ti", 0.1864, 0.4488, 0.2112], ["O", 0.5272, 0.9557, 0.7971], ["In", 0.6606, 0.5442, 0.3946], ["O", 0.5387, 0.1422, 0.5468], ["O", 0.0066, 0.5486, 0.9775], ["O", 0.0692, 0.5651, 0.5132], ["Ti", 0.5945, 0.2929, 0.8853], ["In", 0.1704, 0.1595, 0.8154], ["O", 0.9156, 0.7649, 0.6058], ["O", 0.9214, 0.7531, 0.8312], ["O", 0.1627, 0.985, 0.8524], ["In", 0.6601, 0.3912, 0.6421], ["O", 0.8468, 0.9065, 0.4372], ["In", 0.8832, 0.0913, 0.6533], ["O", 0.3135, 0.4031, 0.6299], ["O", 0.7718, 0.2326, 0.6748], ["Ti", 0.4164, 0.4518, 0.3838], ["O", 0.9205, 0.348, 0.8989], ["O", 0.5651, 0.5457, 0.6646], ["Ti", 0.6946, 0.8481, 0.4239], ["In", 0.6219, 0.974, 0.9598], ["O", 0.0174, 0.0271, 0.2477], ["O", 0.7447, 0.9741, 0.6559], ["O", 0.6867, 0.0259, 0.3607], ["O", 0.1608, 0.2673, 0.9665], ["O", 0.6973, 0.7392, 0.7348], ["O", 0.828, 0.472, 0.6359], ["In", 0.1558, 0.6567, 0.3766], ["Ti", 0.0521, 0.8647, 0.8446], ["O", 0.6491, 0.7999, 0.0426], ["O", 0.9023, 0.1983, 0.1457], ["O", 0.473, 0.9895, 0.0676], ["O", 0.2847, 0.7618, 0.4508], ["O", 0.6057, 0.3849, 0.4654], ["Ti", 0.5857, 0.7003, 0.1408], ["In", 0.6354, 0.5979, 0.842], ["O", 0.6985, 0.2918, 0.2327], ["O", 0.0673, 0.5681, 0.2497], ["Ti", 0.8191, 0.8426, 0.748], ["O", 0.7752, 0.6, 0.9594], ["O", 0.6969, 0.0615, 0.1093], ["O", 0.3945, 0.9362, 0.3097], ["O", 0.1137, 0.3222, 0.5187], ["In", 0.3457, 0.9448, 0.851], ["In", 0.6177, 0.0983, 0.7021], ["O", 0.4817, 0.4313, 0.2532], ["In", 0.086, 0.1743, 0.1479], ["O", 0.3758, 0.3031, 0.4324], ["O", 0.3058, 0.512, 0.8692], ["O", 0.1934, 0.8309, 0.2336], ["O", 0.2685, 0.5078, 0.3421], ["O", 0.4868, 0.5957, 0.4253], ["O", 0.2454, 0.1523, 0.6427], ["O", 0.4855, 0.318, 0.9994], ["O", 0.4326, 0.7284, 0.1778], ["O", 0.2573, 0.6132, 0.6237], ["In", 0.8377, 0.7729, 0.9945], ["In", 0.5965, 0.4258, 0.1209], ["In", 0.1444, 0.4533, 0.9202], ["Ti", 0.2306, 0.7717, 0.6366], ["O", 0.8277, 0.2237, 0.4114], ["O", 0.776, 0.9131, 0.8879], ["In", 0.4483, 0.7661, 0.372], ["Ti", 0.986, 0.8724, 0.5186], ["O", 0.0891, 0.4393, 0.735], ["In", 0.5339, 0.8024, 0.6911], ["O", 0.0308, 0.7931, 0.3883], ["In", 0.888, 0.6014, 0.2326], ["O", 0.3116, 0.8128, 0.974], ["O", 0.5619, 0.8384, 0.5141], ["O", 0.2338, 0.5204, 0.0823], ["In", 0.8925, 0.3421, 0.2918], ["Ti", 0.8745, 0.4702, 0.9836], ["O", 0.8662, 0.4488, 0.1426], ["In", 0.2224, 0.9272, 0.3901], ["O", 0.3456, 0.1287, 0.8728], ["O", 0.6159, 0.8146, 0.2842], ["O", 0.2083, 0.1065, 0.4109], ["O", 0.0106, 0.8661, 0.003], ["O", 0.846, 0.501, 0.3795], ["O", 0.0269, 0.1958, 0.7012], ["O", 0.3552, 0.8498, 0.6858], ["In", 0.0262, 0.8601, 0.1828], ["O", 0.7466, 0.6963, 0.4486], ["O", 0.5233, 0.2815, 0.7334], ["O", 0.0688, 0.3292, 0.2427], ["In", 0.3373, 0.2175, 0.0301], ["In", 0.5622, 0.0014, 0.2292], ["In", 0.3965, 0.5404, 0.7181], ["O", 0.1451, 0.8919, 0.5598], ["O", 0.2507, 0.0882, 0.1428], ["O", 0.676, 0.5834, 0.2154], ["Ti", 0.163, 0.4622, 0.6009], ["O", 0.5032, 0.1652, 0.2725], ["O", 0.8746, 0.7646, 0.1727], ["O", 0.281, 0.3124, 0.1827], ["O", 0.4721, 0.6829, 0.8236], ["Ti", 0.1243, 0.1704, 0.5398]]}, "structure_after_r2scan": {"lattice_angstrom": [[11.759, -0.048, 0.344], [-0.048, 11.142, 0.304], [0.344, 0.304, 11.517]], "sites_fractional": [["O", 0.9691, 0.9359, 0.6841], ["O", 0.017, 0.0793, 0.4943], ["Ti", 0.7686, 0.2232, 0.0949], ["In", 0.338, 0.8862, 0.1238], ["In", 0.6455, 0.2114, 0.4155], ["O", 0.6332, 0.3087, 0.0444], ["O", 0.548, 0.5745, 0.0529], ["In", 0.3796, 0.6217, 0.9831], ["In", 0.3882, 0.2305, 0.6403], ["O", 0.6624, 0.4302, 0.8389], ["In", 0.9283, 0.5878, 0.5572], ["O", 0.5984, 0.1483, 0.8691], ["O", 0.1372, 0.7378, 0.73], ["In", 0.8896, 0.0746, 0.3213], ["In", 0.3585, 0.2478, 0.3057], ["In", 0.9003, 0.335, 0.7828], ["Ti", 0.1418, 0.4816, 0.1818], ["O", 0.5299, 0.927, 0.7863], ["In", 0.6469, 0.5668, 0.4352], ["O", 0.534, 0.1466, 0.5644], ["O", 0.0556, 0.4811, 0.0289], ["O", 0.1067, 0.5876, 0.5523], ["Ti", 0.5631, 0.3045, 0.8978], ["In", 0.1623, 0.1505, 0.7934], ["O", 0.8805, 0.7575, 0.6039], ["O", 0.9152, 0.759, 0.8255], ["O", 0.1717, 0.9626, 0.8048], ["In", 0.6751, 0.403, 0.6521], ["O", 0.8595, 0.9241, 0.429], ["In", 0.8852, 0.1169, 0.6185], ["O", 0.2552, 0.337, 0.7249], ["O", 0.7618, 0.2319, 0.6927], ["Ti", 0.3696, 0.4869, 0.3988], ["O", 0.859, 0.3318, 0.9705], ["O", 0.5828, 0.5773, 0.6161], ["Ti", 0.6999, 0.8742, 0.4148], ["In", 0.6155, 0.9725, 0.951], ["O", 0.0548, 0.0223, 0.2573], ["O", 0.7542, 0.9808, 0.6349], ["O", 0.6966, 0.0381, 0.3449], ["O", 0.1556, 0.2356, 0.9581], ["O", 0.7003, 0.7381, 0.7613], ["O", 0.8409, 0.4706, 0.6725], ["In", 0.1497, 0.6716, 0.3654], ["Ti", 0.0543, 0.8528, 0.7997], ["O", 0.655, 0.7972, 0.0354], ["O", 0.9097, 0.1803, 0.1618], ["O", 0.4703, 0.0164, 0.0641], ["O", 0.2891, 0.7411, 0.4463], ["O", 0.6442, 0.384, 0.4752], ["Ti", 0.5851, 0.7083, 0.1582], ["In", 0.6594, 0.6042, 0.8935], ["O", 0.7276, 0.2993, 0.2376], ["O", 0.0593, 0.6083, 0.2242], ["Ti", 0.8156, 0.8483, 0.7396], ["O", 0.8138, 0.6076, 0.9786], ["O", 0.7036, 0.077, 0.0904], ["O", 0.3837, 0.9525, 0.2997], ["O", 0.1001, 0.338, 0.5393], ["In", 0.3452, 0.9183, 0.8129], ["In", 0.6228, 0.0845, 0.702], ["O", 0.4429, 0.4217, 0.2722], ["In", 0.1069, 0.1812, 0.1464], ["O", 0.3565, 0.3364, 0.477], ["O", 0.2937, 0.5471, 0.848], ["O", 0.1908, 0.8193, 0.2365], ["O", 0.2352, 0.5099, 0.3281], ["O", 0.4755, 0.6077, 0.4086], ["O", 0.2336, 0.129, 0.6153], ["O", 0.4219, 0.3238, 0.9524], ["O", 0.4348, 0.7343, 0.184], ["O", 0.3012, 0.5511, 0.6023], ["In", 0.8464, 0.8036, 0.9961], ["In", 0.5956, 0.4257, 0.1749], ["In", 0.1854, 0.4176, 0.9109], ["Ti", 0.2405, 0.717, 0.6075], ["O", 0.8365, 0.2121, 0.4329], ["O", 0.7786, 0.9387, 0.876], ["In", 0.4486, 0.7931, 0.3788], ["Ti", 0.9767, 0.8661, 0.52], ["O", 0.0604, 0.4411, 0.7697], ["In", 0.5456, 0.7625, 0.6821], ["O", 0.9894, 0.7359, 0.4103], ["In", 0.8837, 0.6588, 0.2811], ["O", 0.3382, 0.8041, 0.9649], ["O", 0.5702, 0.8448, 0.5101], ["O", 0.265, 0.5071, 0.0845], ["In", 0.8886, 0.3595, 0.3166], ["Ti", 0.9009, 0.4808, 0.0276], ["O", 0.8649, 0.4889, 0.1767], ["In", 0.2058, 0.9572, 0.3602], ["O", 0.3471, 0.1125, 0.821], ["O", 0.6076, 0.8425, 0.2739], ["O", 0.221, 0.1432, 0.3794], ["O", 0.0195, 0.8706, 0.9655], ["O", 0.8606, 0.5133, 0.4106], ["O", 0.9962, 0.1868, 0.739], ["O", 0.3605, 0.7933, 0.67], ["In", 0.066, 0.8887, 0.1295], ["O", 0.7488, 0.7215, 0.4037], ["O", 0.5057, 0.3402, 0.7234], ["O", 0.0638, 0.3395, 0.2452], ["In", 0.3374, 0.1582, 0.0009], ["In", 0.5621, 0.0289, 0.2205], ["In", 0.4244, 0.5082, 0.725], ["O", 0.1354, 0.8696, 0.5152], ["O", 0.2142, 0.0181, 0.074], ["O", 0.66, 0.5874, 0.2434], ["Ti", 0.158, 0.4426, 0.6394], ["O", 0.5198, 0.1873, 0.2942], ["O", 0.8956, 0.8091, 0.1675], ["O", 0.2774, 0.2388, 0.1549], ["O", 0.4972, 0.6404, 0.8296], ["Ti", 0.1376, 0.182, 0.5103]]}, "run_times": ["r²SCAN and HSE06 on the channel's crystal in our DFT code (4 atoms): 11 s on 16 vCPUs (Intel Xeon).", "melt, quench and vibrations of the glass with PET-MAD, 6 runs (114 atoms): 1,608 to 2,922 s each on 4 vCPUs (AMD EPYC, Intel Xeon).", "r²SCAN relaxation of the glass in our DFT code, 6 runs (114 atoms): 262 to 987 s each on 16 vCPUs (AMD EPYC, Intel Xeon).", "levels of the glass in our DFT code, once with HSE06 and twice with dielectric-dependent PBE0, 6 runs (114 atoms): 445 to 1,328 s each on 16 vCPUs (AMD EPYC, Intel Xeon).", "melt and quench of the insulator on the channel with PET-MAD, 10 runs (291 atoms): 790 to 1,537 s each on 16 vCPUs (AMD EPYC, Intel Xeon).", "r²SCAN relaxation of the stack in our DFT code, 10 runs (381 atoms): 541 to 957 s each on 16 vCPUs (AMD EPYC, Intel Xeon)."]}